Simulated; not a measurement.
{"what": "The passage of one Ga atom through monolayer h-BN with a 21.8° tilt boundary of pentagons and heptagons, with B–B bonds.", "series": ["Metals through monolayer h-BN with a 21.8° tilt boundary of pentagons and heptagons, with B–B bonds (the metal changes)", "Ga through openings in monolayer h-BN (the opening changes)"], "method": "Plane-wave PAW DFT in our DFT code, with a smooth cutoff about 510 eV, Gaussian smearing of 0.01 eV, a dipole correction and a search for lower electronic states at each minimum and top. Structures, and every value that names no other method, are from r²SCAN+rVV10 on Γ alone, at its own lattice constant. The values of HSE06+rVV10, rev-vdW-DF2, RPBE are single points at those structures, and not their own minima or saddles. HSE06's rVV10 has our DFT code's own fitted damping. RPBE has no dispersion. The periodic cell is neutral, with one guest, and the sheet free-standing, with no substrate, metal film or field. Energies are static, with no zero-point or thermal terms, and with collinear spin and no spin–orbit coupling.", "search": "The learned potential PET-MAD-S 1.6 proposed the structures: it dropped the atom on up to ten spots of each face (or of one, where they're alike) and put it at 16 random places in the sheet, all within 2.3 Å of the defect's middle, and relaxed 7 ways through, of which 1 had its minima relaxed in DFT. The minima and tops given here were then relaxed in r²SCAN+rVV10, with every atom free and the cell fixed, the tops by a climbing elastic band. The atom was also dropped into the widest channel in r²SCAN+rVV10 itself. The path is the lowest over all those hops, which may be joined through copies by symmetry. Hops that looked far lower than the highest weren't climbed. No path was tried on which the atom stays behind in place of one of the sheet's, so a lower route may exist.", "lab_check": "The barriers are unchecked, as we found no measured one for a metal's passage through a known opening. Against related measurements, mostly on supported sheets or bulk crystals, r²SCAN+rVV10 missed two of our marks. Taking a top under the free atom's energy plus 0.3 eV as passable, it gave 4 of 5 reported outcomes (3 of them inferred with DFT's help), but not the only one that was blocked, Au at bilayer silica. For K on graphene it gave a binding 46% (0.46 eV) stronger, and a height just over 7% lower, than those on graphite, against marks of 25% and 7%. It met our marks on 6 bond lengths in graphene's holes (1.2% off on average; 4 are EXAFS fits of N-doped carbon powders) and on adatoms' sites and magnetism (5 of 6 right, but not Co's site).", "known_errors": "The search can miss a lower path or minimum. A second one, with other random starts and twice the effort, moved 5 of 58 random cases' barriers by over 0.1 eV: one down by 0.4 eV (53%), and four up by 8 to 14%. Another learned potential led DFT to a barrier over 0.1 eV lower in 2 of 27 (by 4 to 5%), and to such a deeper minimum in 1 of 28 (by 7% of its binding). Cells about twice as large moved 10 barriers by 0.05 eV on average (1.5% of their mean, but 45% of the smallest), and their binding energies by up to 7%, though the cases that depend most on the k-mesh weren't among them. In 4 cases VASP, on the same structures, differed by up to 0.02 eV in the barrier (at most 8%) and up to 0.13 eV in the binding energy (29% of that one).", "definitions": "A minimum counts if the guest has pulled none of the sheet's atoms from its place and lies within 3.1 Å of the defect's axis, or else only where no other was found. A landing is the lowest such one that an atom dropped from that side relaxed into, which can lie within the sheet, or at which the proposed paths stopped at over 0.5 Å from the middle on that side, if the way from there has the same top. A barrier is the path's top over that landing, so it leaves out the energy to get away again afterwards. The binding energy is the free atom's and the empty sheet's, less that of the deepest minimum that counts, which needn't lie on the path. A height is over the sheet's middle plane, as that lies about the atom. The solid metal is α-Ga.", "empty_sheet": {"cell": "B48N48", "unstrained_lattice_constant_A": 2.499, "faces_are_alike": false, "widest_straight_channel_radius_to_the_nuclei_A": 1.59, "buckling_A": 2.13, "cell_moment_muB": {"r²SCAN+rVV10": 0.0, "HSE06+rVV10": 0.0, "rev-vdW-DF2": 0.0, "RPBE": 0.0}, "highest_filled_and_lowest_empty_level_from_the_upper_vacuum_eV": {"r²SCAN+rVV10": [-5.38, -2.05], "HSE06+rVV10": [-5.95, -1.81]}, "about": "The cell holds two opposed boundaries, 9.7 Å apart, and its sides were relaxed before the guest came. The second has the other element's like bonds, and the levels can be its."}, "free_atom_moment_muB": {"r²SCAN+rVV10": 1.0, "HSE06+rVV10": 1.0, "rev-vdW-DF2": 1.0, "RPBE": 1.0}, "energies": {"barrier_from_above_eV": {"r²SCAN+rVV10": 4.57, "HSE06+rVV10": 4.72, "rev-vdW-DF2": 4.77, "RPBE": 4.59}, "barrier_from_below_eV": {"r²SCAN+rVV10": 4.29, "HSE06+rVV10": 4.45, "rev-vdW-DF2": 4.51, "RPBE": 4.25}, "binding_energy_eV": {"r²SCAN+rVV10": 1.07, "HSE06+rVV10": 1.02, "rev-vdW-DF2": 1.02, "RPBE": 0.61}, "top_over_the_free_atom_eV": {"r²SCAN+rVV10": 3.5, "HSE06+rVV10": 3.7, "rev-vdW-DF2": 3.74, "RPBE": 3.98}, "deepest_minimum_over_the_solid_metal_eV": {"r²SCAN+rVV10": 1.96}, "top_over_the_solid_metal_eV": {"r²SCAN+rVV10": 6.53}, "deepest_minimum_over_an_adatom_on_the_perfect_sheet_eV": {"r²SCAN+rVV10": -0.75, "HSE06+rVV10": -0.72, "rev-vdW-DF2": -0.71, "RPBE": -0.69}, "top_over_an_adatom_on_the_perfect_sheet_eV": {"r²SCAN+rVV10": 3.82, "HSE06+rVV10": 4.01, "rev-vdW-DF2": 4.05, "RPBE": 3.91}}, "agreement": {"barrier_from_above": "The 4 functionals span 0.20 eV (4% of r²SCAN+rVV10's value), and agree on the sign.", "binding_energy": "The 4 functionals span 0.46 eV (43% of r²SCAN+rVV10's value), and agree on the sign.", "top_over_the_free_atom": "The 4 functionals span 0.48 eV (14% of r²SCAN+rVV10's value), and agree on the sign."}, "rates": {"about": "log₁₀ of the passages a second of an atom at the upper landing, by Arrhenius's law with an assumed, and not calculated, attempt frequency of 10¹³ per second. It leaves out getting away on the far side, and the atom's leaving by easier ways.", "at_100_C": {"r²SCAN+rVV10": -48.7, "HSE06+rVV10": -50.7, "rev-vdW-DF2": -51.4, "RPBE": -49.0, "spread_in_decades": 2.7}, "at_400_C": {"r²SCAN+rVV10": -21.2, "HSE06+rVV10": -22.3, "rev-vdW-DF2": -22.7, "RPBE": -21.4, "spread_in_decades": 1.5}}, "landing_from_above": {"height_A": 2.36, "nearest_neighbours_A": {"N": [2.51, 2.52], "B": [2.52, 2.52, 2.66]}, "guest_hirshfeld_moment_muB": 0.37, "guest_bader_charge_e": 0.39, "largest_move_of_a_sheet_atom_A": 0.03, "cell_moment_muB": {"r²SCAN+rVV10": 1.0, "HSE06+rVV10": 1.0, "rev-vdW-DF2": 1.0, "RPBE": 1.0}, "highest_filled_and_lowest_empty_level_from_the_upper_vacuum_eV": {"r²SCAN+rVV10": [-3.76, -2.71], "HSE06+rVV10": [-3.96, -2.54]}}, "landing_from_below": {"height_A": -2.11, "nearest_neighbours_A": {"B": [2.47, 2.48]}, "guest_hirshfeld_moment_muB": 0.36, "guest_bader_charge_e": 0.4, "largest_move_of_a_sheet_atom_A": 0.08, "cell_moment_muB": {"r²SCAN+rVV10": 1.0, "HSE06+rVV10": 1.0, "rev-vdW-DF2": 1.0, "RPBE": 1.0}, "highest_filled_and_lowest_empty_level_from_the_upper_vacuum_eV": {"r²SCAN+rVV10": [-3.72, -2.73], "HSE06+rVV10": [-3.94, -2.58]}}, "top_of_the_path": {"height_A": -0.02, "nearest_neighbours_A": {"N": [1.8], "B": [1.9, 2.11, 2.21]}, "guest_hirshfeld_moment_muB": 0.14, "guest_bader_charge_e": 1.02, "sheet_bonds_opened": ["B–N from 1.52 to 3.32 Å"], "largest_move_of_a_sheet_atom_A": 1.76, "cell_moment_muB": {"r²SCAN+rVV10": 1.0, "HSE06+rVV10": 1.0, "rev-vdW-DF2": 1.0, "RPBE": 1.0}, "highest_filled_and_lowest_empty_level_from_the_upper_vacuum_eV": {"r²SCAN+rVV10": [-3.76, -2.6], "HSE06+rVV10": [-4.05, -2.45]}, "energy_of_bending_the_sheet_alone_eV": 6.84}, "path": {"about": "From above to below, in r²SCAN+rVV10. Energies count from the landing from above, and the images' include the smearing's entropy.", "steps": [{"minimum_eV": 0.0, "height_A": 2.36, "nearest_neighbours_A": {"N": [2.51, 2.52], "B": [2.52, 2.52, 2.66]}}, {"hop": "not climbed, as it looked far lower than the highest"}, {"minimum_eV": 0.21, "height_A": 2.27, "nearest_neighbours_A": {"B": [2.4]}}, {"hop": "climbed", "top_eV": 4.57, "images_height_A": [2.27, 2.27, 2.27, 2.06, -0.02, -2.16, -2.23, -2.14, -2.11], "images_eV": [0.21, 0.26, 0.43, 2.16, 4.57, 1.88, 0.65, 0.38, 0.28], "images_cell_moment_muB": [1.0, 1.0, 1.0, 1.0, 1.0, 1.0, 1.0, 1.0, 1.0]}, {"minimum_eV": 0.28, "height_A": -2.11, "nearest_neighbours_A": {"B": [2.47, 2.48]}}], "crosses_this_far_from_the_axis_A": 0.6}, "structures": {"about": "Cartesian positions in Å, from r²SCAN+rVV10, of the guest and of 24 of the sheet's atoms about its way.", "cell": [[13.252, 0.0, 0.0], [0.0, 19.331, 0.0], [0.0, 0.0, 14.0]], "empty": ["N 2.84 1.18 1.08", "B 0.93 -3.14 0.40", "B 1.44 0.83 1.02", "B 1.44 -0.83 1.02", "N 0.45 -1.79 0.70", "B 3.67 0.00 1.03", "N 2.84 -1.18 1.08", "N 2.35 -3.44 0.35", "B 3.33 -2.42 0.64", "B -0.96 -1.41 0.66", "N -3.78 -1.18 1.08", "B -3.30 -2.42 0.64", "N -1.87 -2.55 0.48", "B -2.95 0.00 1.03", "N -1.51 0.00 0.80", "N -3.78 1.18 1.08", "B -3.30 2.42 0.64", "N 0.00 -4.20 0.11", "B -1.41 -3.88 0.17", "N -1.87 2.55 0.48", "B -1.41 3.88 0.17", "N 0.45 1.79 0.70", "B -0.96 1.41 0.66", "B 0.93 3.14 0.40"], "landing_from_above": ["Ga 2.26 -0.01 3.25", "N 2.85 1.16 1.10", "B 0.93 -3.14 0.41", "B 1.43 0.81 1.01", "B 1.43 -0.81 1.02", "N 0.44 -1.80 0.70", "B 3.70 0.00 1.01", "N 2.85 -1.17 1.11", "N 2.35 -3.44 0.38", "B 3.33 -2.42 0.67", "B -0.96 -1.41 0.65", "N -3.78 -1.18 1.08", "B -3.30 -2.42 0.63", "N -1.88 -2.55 0.46", "B -2.95 0.00 1.02", "N -1.51 0.00 0.79", "N -3.78 1.18 1.08", "B -3.30 2.42 0.64", "N 0.00 -4.20 0.11", "B -1.41 -3.89 0.16", "N -1.88 2.55 0.47", "B -1.41 3.89 0.17", "N 0.44 1.80 0.70", "B -0.96 1.41 0.66", "B 0.93 3.14 0.41"], "landing_from_below": ["Ga 0.85 0.00 -1.31", "N 2.86 1.17 1.10", "B 0.93 -3.15 0.36", "B 1.46 0.81 0.95", "B 1.46 -0.81 0.94", "N 0.44 -1.79 0.64", "B 3.69 0.00 1.07", "N 2.86 -1.18 1.10", "N 2.35 -3.43 0.32", "B 3.33 -2.41 0.65", "B -0.97 -1.42 0.65", "N -3.78 -1.18 1.10", "B -3.30 -2.42 0.66", "N -1.88 -2.56 0.49", "B -2.95 0.00 1.04", "N -1.51 0.00 0.81", "N -3.78 1.18 1.10", "B -3.30 2.42 0.67", "N -0.01 -4.20 0.09", "B -1.41 -3.89 0.17", "N -1.88 2.56 0.50", "B -1.41 3.89 0.18", "N 0.44 1.79 0.64", "B -0.97 1.42 0.66", "B 0.93 3.15 0.37"], "top_of_the_path": ["Ga -0.53 -0.20 0.38", "N 2.76 1.00 0.82", "B 1.05 -3.16 -1.03", "B 1.33 0.75 0.67", "B 1.45 -0.75 -0.45", "N 0.58 -1.81 -1.06", "B 3.64 -0.01 0.30", "N 2.86 -1.03 -0.34", "N 2.46 -3.41 -0.85", "B 3.39 -2.33 -0.54", "B -0.83 -1.60 -0.87", "N -3.61 -1.14 0.60", "B -3.19 -2.32 -0.14", "N -1.85 -2.57 -0.73", "B -2.97 0.04 1.30", "N -1.62 0.31 1.73", "N -3.89 1.13 1.47", "B -3.40 2.47 1.49", "N 0.05 -4.21 -1.05", "B -1.37 -3.93 -0.91", "N -1.97 2.76 1.61", "B -1.47 4.05 1.22", "N 0.35 1.81 1.18", "B -1.07 1.65 1.63", "B 0.88 3.18 1.07"]}, "run_times": ["relaxation with r²SCAN+rVV10 in our DFT code (2 atoms): 4 s on 8 vCPUs (AMD EPYC).", "starting structures, relaxed by the learned potential PET-MAD-S 1.6 (96 atoms): 117 s on 4 vCPUs (AMD EPYC).", "relaxation with r²SCAN+rVV10 in our DFT code (96 atoms): 33 s on 16 vCPUs (AMD EPYC).", "r²SCAN+rVV10 relaxations in our DFT code, with searches for lower electronic states, 12 runs (96 to 97 atoms): 25 to 878 s each on 16 vCPUs (AMD EPYC, Intel Xeon).", "a search for resting places and paths, by the learned potential PET-MAD-S 1.6 (97 atoms): 648 s on 8 vCPUs (AMD EPYC).", "r²SCAN+rVV10 climbing elastic band in our DFT code, with a search for lower electronic states at its top (97 atoms): 1,376 s on 16 vCPUs (AMD EPYC).", "single points in our DFT code, with searches for lower electronic states, by r²SCAN+rVV10, rev-vdW-DF2, RPBE, 5 runs (1 to 97 atoms): 63 to 430 s each on 16 vCPUs (AMD EPYC, Intel Xeon).", "HSE06+rVV10 single point in our DFT code, started from r²SCAN+rVV10's, with searches for lower electronic states, 3 runs (97 atoms): 19 to 34 s each on one H100.", "single points in our DFT code, with searches for lower electronic states, by r²SCAN+rVV10 (96 atoms): 137 s on 16 vCPUs (Intel Xeon).", "HSE06+rVV10 single point in our DFT code, started from r²SCAN+rVV10's, with searches for lower electronic states, 2 runs (1 to 96 atoms): 18 to 30 s each on one H200.", "r²SCAN+rVV10 relaxation of the solid metal in our DFT code (4 atoms): 29 s on 8 vCPUs (Intel Xeon)."]}